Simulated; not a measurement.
{"formula": "SiTeI", "space_group": "C2/m", "property": "electric field gradients and quadrupole couplings", "method": {"name": "r²SCAN+rVV10", "program": "dft", "known_error": "In our tests on 74 crystals, 83 quadrupole couplings of various elements lay typically 10% from the measured ones, and within 25% four times in five, though small ones can be far off."}, "notes": ["The gradients are for atoms at rest. Vzz is the tensor's principal value of largest size. A coupling is the size of eQVzz/h, for the isotope's tabulated quadrupole moment Q (Stone, IAEA, INDC(NDS)-0833, 2021).", "Spin–orbit coupling is left out, which can move the gradients at and beside Te and I. In our tests it moved some heavy elements' by next to nothing, and Bi's in Bi₂Se₃ by over half.", "The remaining notes are on the crystal's structure and ground state.", "The gap in r²SCAN+rVV10 is typically 20 to 30% too narrow, by our tests."], "caution": "The crystal's structure or ground state is in some doubt; see the notes after the results.", "structure": {"cell": {"a": 15.062, "b": 3.91, "c": 7.976, "beta": 115.53}, "sites": [["Si", "4i", 0.0244, 0, 0.1603], ["Te", "4i", 0.3612, 0, 0.692], ["I", "4i", 0.1238, 0, 0.7873]], "relaxed_in": "r²SCAN+rVV10", "starting_structure": "a calculated one from the Alexandria database"}, "values": {"sites": {"Si": {"Vzz_1e21_V_per_m2": -3.03, "asymmetry": 0.15}, "Te": {"Vzz_1e21_V_per_m2": -60.9, "asymmetry": 0.43}, "I": {"Vzz_1e21_V_per_m2": 77.1, "asymmetry": 0.08, "Vzz_axis": "towards a neighbouring Si", "isotope": "127I", "quadrupole_coupling_size_MHz": 1282, "highest_NQR_line_MHz": 384}}}, "ground_state": {"method": "r²SCAN+rVV10", "program": "dft", "energy_above_hull_meV_per_atom": 25, "magnetic_order": "none"}, "notes_on_the_results": {"notes": ["By Löwdin's projections, I's p orbital along the axis of Vzz holds 1.33 electrons, and the two across it 1.90 each on average. These counts move charge from anions to cations, so they compare only between sites with like neighbours, and to about 0.03 electron. In our tests such counts followed large changes of a gradient, but not always those of about 10%.", "The remaining notes are on the crystal's structure and ground state.", "The crystal's relaxation moved far from the starting structure."]}, "run_times": {"this_property": ["r²SCAN+rVV10 single point with electric field gradients (6 atoms, 200 k-points): 16 s on 4 vCPUs (Intel Xeon).", "r²SCAN+rVV10 single point (6 atoms, 200 k-points): 24 s on 4 vCPUs (Intel Xeon).", "Together these used 2.7 vCPU-minutes."]}}